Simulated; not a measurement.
{"step": "SiHOC(CH3)(CHC(CH3)(O))* → acac* + SiH*", "abbreviations": {"acac": "acetylacetonate, C5H7O2"}, "face": "CoSi₂(111)", "about": "Part of a network of reactions for the thermal atomic layer deposition of CoSi2 on itself. The slab was cut from the crystal at rev-vdW-DF2's lattice (a = 5.349 Å), and is 10.7 Å thick, with its lowest 50% of atoms held and Si outermost. In rev-vdW-DF2 it had the lowest surface energy of 18 endings of 9 low-index faces that aren't polar, each in its smallest cell, at chemical potentials midway between those of the film's equilibria with its two neighbouring solids. In rev-vdW-DF2's tests of this slab with Cl, CO and an adatom, a finer k-mesh than the energies' moved an energy of adsorption by up to 0.02 eV (1.6%), a wider cell (where the site was the same) by 0.01 eV (1.2%), and more held layers by 0.09 eV (7.5%), where the percentages are of those energies' mean size.", "method": "Plane-wave PAW DFT in our DFT code. rev-vdW-DF2 made the structures and vibrations, from starts that learned potentials proposed, and r²SCAN+rVV10, optB88-vdW and RPBE are single points on those structures. optB88-vdW is close kin to rev-vdW-DF2, so their agreement shows little, and RPBE has no dispersion, so it binds large fragments too weakly. A star marks what is adsorbed. Each fragment is alone in its cell on a clean face, where a film that grows is crowded and rough. Energies are electronic, with no zero-point energy unless they say so. The slab is Co36Si72, with its lowest 54 atoms held, in a cell of 1.12 nm² by 30 Å, with a dipole correction. Its k-mesh is 2×2 shifted for structures and 3×3 shifted for energies, which are extrapolated from a Gaussian smearing of 0.2 eV. Each energy had a search for lower electronic states. rev-vdW-DF2's also tested for a magnet, and the other methods have spin only where it found one. Wavenumbers are with the slab held still, so by the reduced mass the stretch of a bond to one of its atoms is too low, by up to about half where that atom is much the lighter. Reactants and products are each at their lowest found, and apart, from runs that aren't among those timed here. Atoms count as bonded within 1.22 times the sum of their covalent radii plus 0.1 Å, and hollows of different stacking aren't told apart.", "search": "The learned potential PET-MAD began 18 scans and 40 guesses with the bonds half made, and refined the lowest, which it also tried at 24 other places. Another learned potential climbed from 32 copies of the lowest tops. DFT tried 4 of the lowest paths, and a lower one may exist. Moves between sites and conformers are taken to be faster than the step. One calculator jumped between all these structures, which is the likely cause of any warning on its trajectory's energy.", "known_errors": ["Against 15 barriers of small molecules on Ru, Rh, Ir and NiAl, derived from measurements (three are those of functionals that match molecular beams, one of them RPBE), the mean absolute error was 0.41 eV (46% of the mean size) in rev-vdW-DF2, 0.50 (55%) in r²SCAN+rVV10, 0.35 (39%) in optB88-vdW and 0.16 (18%) in RPBE. On average rev-vdW-DF2 put the 7 from the gas 0.56 eV (77%) too low, the 5 splittings on the surface 0.29 eV (31%) too low and the 3 recombinations 0.28 eV (22%) too high. In rev-vdW-DF2, 29 differences between them of over 0.2 eV (0.87 on average) were 58% off, and 86% had the right sign. So rev-vdW-DF2 missed our pass mark (0.2 eV and 25%, with differences under 50% off and 85% right in sign). RPBE met it. Trends between faces are barely tested. No measured case had a halogen, a precursor or a large ligand, or was on Mo or a silicide.", "A random 162 steps were searched again on PET-MAD alone, about three times as hard and from another seed. In rev-vdW-DF2 its top was over 0.1 eV lower (about 14% of a typical barrier) in 24, and that much higher in 11. Only 10 of the lower ones were converged saddles that lead to the products, and those were at most 0.5 eV lower.", "As a test of the program alone, VASP made r²SCAN+rVV10 single points on the same structures for 1099 steps of smaller fragments without spin. Its barriers differed from our DFT code's by a mean 0.004 eV (0.6% of their mean size), and by at most 0.03."], "outcome": "The top is a saddle that was converged on DFT's forces, with a negative curvature along its mode. DFT relaxations from its two sides gave the structures before and after it. Those could stop at 0.05 eV/Å, so either may be a shelf and no true minimum.", "top_above_the_reactants_eV": {"rev-vdW-DF2": 1.16, "r²SCAN+rVV10": 1.31, "optB88-vdW": 1.05, "RPBE": 1.1, "range": "0.26 eV, 23% of their mean size (0.26 eV without RPBE)"}, "reaction_energy_eV": {"rev-vdW-DF2": 0.43, "r²SCAN+rVV10": 0.33, "optB88-vdW": 0.44, "RPBE": -0.19, "range": "0.63 eV, 181% of their mean size (0.11 eV without RPBE)", "signs": "differ, but only by RPBE's"}, "rates": {"about": "By transition-state theory, at kT/h over the highest in free energy of the top and the two sides, with no tunnelling, diffusion or count of equivalent paths. Where two fragments meet, a constant is per site, and is to be multiplied by both coverages. The adsorbate's atoms vibrate harmonically on a rigid slab, with imaginary modes and those under 50 cm⁻¹ raised to that, which understates the entropy of what is loosely bound.", "°C": [200, 300, 400], "forward": {"rev-vdW-DF2_zero_point_change_to_the_top_eV": -0.05, "rev-vdW-DF2_prefactor_over_the_top_at_300_°C_per_s": "1.1e+13", "log10_rate_constant_per_s": {"rev-vdW-DF2": [1.2, 3.3, 4.8], "r²SCAN+rVV10": [-0.4, 2.0, 3.7], "optB88-vdW": [2.4, 4.3, 5.6], "RPBE": [1.8, 3.8, 5.2], "range": [2.8, 2.3, 1.9], "range_without_RPBE": [2.8, 2.3, 1.9]}}, "backward": {"rev-vdW-DF2_zero_point_change_to_the_top_eV": -0.02, "rev-vdW-DF2_prefactor_over_the_top_at_300_°C_per_s": "1.1e+11", "log10_rate_constant_per_s": {"rev-vdW-DF2": [3.6, 4.9, 5.8], "r²SCAN+rVV10": [0.8, 2.6, 3.8], "optB88-vdW": [4.8, 5.9, 6.6], "RPBE": [-2.5, -0.1, 1.5], "range": [7.3, 6.0, 5.1], "range_without_RPBE": [4.0, 3.3, 2.8]}}}, "in_rev-vdW-DF2": {"apart": {"SiHOC(CH3)(CHC(CH3)(O))*": "O to 1 Si; C to 1 Co; C to 1 Si; Si to 1 Co and 2 Si", "acac*": "O to 1 Si (×2)", "SiH*": "Si to 3 Co and 4 Si"}, "along_the_path": {"before": {"eV_against_the_top_on_the_structures_mesh": -0.31, "parting_O14–Si15_Å": 1.82, "bonded": "C to 1 Si; O to 1 Co and 1 Si; O to 1 Si; Si to 1 Co and 3 Si"}, "top": {"eV_against_the_top_on_the_structures_mesh": 0.0, "parting_O14–Si15_Å": 2.48, "bonded": "C to 1 Si; O to 1 Co and 1 Si; O to 1 Si; Si to 1 Co and 2 Si"}, "after": {"eV_against_the_top_on_the_structures_mesh": -0.09, "parting_O14–Si15_Å": 3.04, "bonded": "C to 1 Si; O to 1 Co and 1 Si; O to 1 Si; Si to 1 Co and 2 Si"}}, "at_the_top": {"bonds_to_the_slab_Å": {"C5–Si(s)": [2.07], "O6–Si(s)": [1.77], "O6–Co(s)": [2.06], "O14–Si(s)": [1.73], "Si15–Co(s)": [2.15], "Si15–Si(s)": [2.39, 2.53]}, "own_bonds_Å": {"C1–C5": 1.52, "C5–O6": 1.47, "C5–C7": 1.49, "C7–C9": 1.35, "C9–C10": 1.49, "C9–O14": 1.39, "Si15–H16": 1.5}, "bader_charge_e": -1.68, "bader_charges_e": {"C1": 0.03, "C5": -0.03, "O6": -1.24, "C7": -0.03, "C9": 0.47, "C10": 0.04, "O14": -1.35, "Si15": 0.92}, "work_function_eV": {"clean": 5.15, "with_it": 4.26}, "d_band_centre_of_the_bonded_atoms_when_clean_eV": -1.26, "largest_move_of_a_slab_atom_Å": 0.17, "wavenumbers_cm-1": "103i 86 111 138 151 182 189 215 231 246 251 306 344 354 382 396 450 475 489 519 626 647 754 801 866 928 999 1014 1019 1039 1147 1159 1291 1344 1358 1410 1413 1423 1430 1631 2115 2921 2923 2972 2993 3014 3035 3066", "structure_Å": "C1 0.00 0.00 2.64; H2 0.39 -0.86 2.08; H3 0.70 0.24 3.46; H4 -0.97 -0.29 3.07; C5 -0.17 1.21 1.74; O6 1.13 1.60 1.16; C7 -0.75 2.35 2.50; H8 -1.56 2.06 3.17; C9 -0.44 3.67 2.50; C10 -1.10 4.69 3.37; H11 -0.35 5.20 3.99; H12 -1.85 4.23 4.03; H13 -1.59 5.45 2.75; O14 0.53 4.22 1.68; Si15 2.70 5.39 1.41; H16 2.58 5.59 2.88; Si(s) -1.37 0.88 0.09; Co(s) 0.51 2.07 -0.75; Si(s) 2.35 0.85 0.13; Si(s) 0.42 4.25 -0.04; Co(s) 2.31 5.29 -0.71; Si(s) 4.30 4.13 0.16; Si(s) 2.37 7.52 0.09"}}, "run_times": ["a search for a fragment's poses with the learned potential PET-MAD (124 atoms): 1,597 s on 16 vCPUs (AMD EPYC).", "a search for a step's saddles with the learned potential PET-MAD (124 atoms): 2,942 s on 16 vCPUs (AMD EPYC).", "rev-vdW-DF2 search for a saddle and its ends in our DFT code, with the learned potential PET-MAD choosing the steps, 2 runs (124 atoms): 493 to 1,241 s each on 16 vCPUs (AMD EPYC).", "rev-vdW-DF2 relaxation of a slab in our DFT code (108 atoms): 32 s on 16 vCPUs (AMD EPYC).", "rev-vdW-DF2 single point on a slab in our DFT code, with a search for lower electronic states, 3 runs (108 to 124 atoms): 27 to 621 s each on 16 vCPUs (AMD EPYC).", "r²SCAN+rVV10 single point on a slab in our DFT code, with a search for lower electronic states, 2 runs (108 to 124 atoms): 159 to 366 s each on 16 vCPUs (AMD EPYC).", "optB88-vdW single point on a slab in our DFT code, with a search for lower electronic states, 2 runs (108 to 124 atoms): 43 to 57 s each on 16 vCPUs (AMD EPYC).", "RPBE single point on a slab in our DFT code, with a search for lower electronic states, 2 runs (108 to 124 atoms): 38 to 78 s each on 16 vCPUs (AMD EPYC).", "searches for saddles and their ends with a learned potential, and not DFT (124 atoms): 11 s on one shared H100.", "rev-vdW-DF2 force constants of an adsorbate by finite differences in our DFT code, 3 runs (124 atoms): 628 to 846 s each on 16 vCPUs (AMD EPYC)."]}